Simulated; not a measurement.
{"formula": "Ca4Nb2O9", "space_group": "P2_1/c", "property": "effective masses", "method": {"name": "r²SCAN without spin–orbit coupling or phonons, as the bare bands' conductivity masses, averaged over each edge's carriers at 300 K", "program": "The DFT code and BoltzTraP2 26.3.1", "known_error": "We have no test on bands as narrow as its holes', whose masses depend strongly on the functional, and whose real carriers often hop as small polarons, while in our tests the electrons' masses of 12 semiconductors were 8% off HSE06's."}, "notes": ["A carrier's mass is the harmonic mean over directions.", "The distance to the next band is the least at one k-point, among the states within 0.1 eV of the edge.", "Coordinates of k are in the reciprocal axes of the conventional cell.", "The remaining notes are on the crystal's structure and ground state.", "In a wide-gap oxide of Ti, V, Nb, Ta, Mo or W, the gap in r²SCAN is typically 0 to 15% below the measured edge of absorption, by our tests."], "values": {"electron_mass_mₑ": 1.6, "electron_masses_by_direction_mₑ": {"at 17° from a": 1.1, "along b": 1.9, "at 17° from the normal to the ab plane": 2.1}, "electron_density_of_states_mass_mₑ": 1.6, "effective_density_of_conduction_states_at_300_K_per_cm3": 5e+19, "conduction_bottom_at": "Γ", "distance_to_the_next_conduction_band_eV": 0.01, "hole_mass_mₑ": 9.0, "hole_masses_by_direction_mₑ": {"at 8° from a": 5.5, "along b": 11, "at 8° from the normal to the ab plane": 17}, "hole_density_of_states_mass_mₑ": 12, "effective_density_of_valence_states_at_300_K_per_cm3": 1e+21, "valence_top_at": "zone-boundary point k = (0.5, 0.5, −0.5)", "distance_to_the_next_valence_band_eV": 0.0}, "structure": {"cell": {"a": 9.82, "b": 5.522, "c": 17.049, "beta": 123.98}, "sites": [["Ca", "2a", 0, 0, 0], ["Ca", "2d", 0.5, 0, 0.5], ["Ca", "4e", 0.0449, 0.0204, 0.3917], ["Ca", "4e", 0.2865, 0.5022, 0.7705], ["Ca", "4e", 0.3776, 0.0165, 0.0738], ["Nb", "4e", 0.1768, 0.5103, 0.3371], ["Nb", "4e", 0.3301, 0.5082, 0.1621], ["O", "4e", 0.0474, 0.7005, 0.7502], ["O", "4e", 0.1244, 0.616, 0.4246], ["O", "4e", 0.1714, 0.1699, 0.5515], ["O", "4e", 0.1995, 0.7019, 0.6291], ["O", "4e", 0.2232, 0.0926, 0.7342], ["O", "4e", 0.2636, 0.2096, 0.4026], ["O", "4e", 0.3798, 0.6778, 0.3989], ["O", "4e", 0.4435, 0.6183, 0.1066], ["O", "4e", 0.479, 0.2133, 0.2175]], "relaxed_in": "r²SCAN", "starting_structure": "a calculated one from the Materials Project"}, "ground_state": {"method": "r²SCAN", "program": "dft", "energy_above_hull_meV_per_atom": 0, "magnetic_order": "none"}, "notes_on_the_results": {"notes": ["Two bands meet at the valence top."]}, "run_times": {"this_property": ["r²SCAN single point with band energies, 7 runs (60 atoms, 16 k-points): from 10 s (bands at 1 k-point) to 3.3 min (bands at 320 k-points) on 16 vCPUs (AMD EPYC), summing to 10 min.", "BoltzTraP2, band interpolation and Boltzmann transport (60 atoms, 30 bands, 441 irreducible k-points): 20 s on 4 vCPUs (AMD EPYC).", "Together these used 2.7 vCPU-hours."]}}